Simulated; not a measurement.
{"material": "Tc in Cu", "family": "solutes and stacking faults in copper", "design": {"metal": "Cu", "solute": "Tc"}, "subject": "A solute's effect on the intrinsic stacking fault of an fcc metal", "method": "The DFT code: r²SCAN with PAW at 420 eV and Gaussian smearing of 0.2 eV, extrapolated to none. Periodic stacks of six close-packed layers of four atoms, with and without an intrinsic fault, have their atoms relaxed in a fixed cell, on a mesh of 15×15×5 k-points, or 17×17×6 in Cu. A solute's volume comes from the stress in a cube of 108 atoms, which the learned potential PET-OMat relaxes first. It has 6×6×6 k-points, or 3×3×3 where a solute off centre leaves too little symmetry, which moved three solutes' volumes by 0.3 to 0.8 Å³. Solutes from Ti to Co, Nb to Ru and Ta to Os are given a starting spin. If PET-OMat finds that a rattle lowers any stack with the solute, all four start from its rattled minima. Those stacks, and the ones with spin in Ag or Au, have 11×11×4 k-points, or 13×13×5 in Cu. Those with Fe or Co have 9×9×3, which moved their unrelaxed slopes by under 0.2 mJ/m². They are also relaxed from four random fillings of that atom's d shell, and the lowest state counts.", "check_against_measurements": {"summary": "Six pure metals' faults were compared with the medians of electron microscopy's values (among them Cockayne 1971, Stobbs 1971, Jenkins 1972, Carter 1977, Mills 1989 and Balk 2001), and the ratio between two of them was about 30% off. Five solutes' slopes were 1.6 mJ/m² off for each at.%, against 2.7 for predicting no change: Sn in Ag (Ruff 1967), and in Cu, where ours were all steeper, Al (Carter 1977 and others), Mn (Phil. Mag. A 56, 161, 1987), Zn (Howie 1961) and Ge (J. Phys. Soc. Japan 18 Suppl. II, 118, 1963), the last two being single alloys of 8 to 10 at.% that we set against other studies' pure Cu. A sixth, Mg in Al (Kritzinger 1967), whose measured change is within its own error, was missed by 36. Those slopes took the pure metal as the zero. After tests in thicker stacks the third layer replaced it, and the same five are then 0.95 mJ/m² off, which is no fresh test. Differences between solutes were tested only within Cu, while nothing checks a solute in Au or the added volume.", "properties": {"slope of the stacking-fault energy": {"bar": "missed, with an error of 1.6 mJ/m² on five solutes in Cu and Ag, which is just at the bar and beats the 2.7 of predicting no change, though counting an imprecise measurement in Al would make both about 15, and the slope's zero has since been changed", "least_change_taken_as_resolved": "2.4 mJ/m² per at.%"}}}, "limits": "All is at 0 K. The solute takes the place of a metal atom and lies at random, so it doesn't gather at the fault, and whether it would dissolve or precipitate isn't tested. Each solute has six images of itself two bond lengths away in its layer, with their spins parallel. The third layer is the slope's zero, which leaves out whatever the solute does from afar, as by swelling the lattice. For six solutes in Cu, five of them picked since their third layer lay far from the pure metal's value, stacks of twelve layers gave slopes within 1.0 mJ/m² of these with their own farthest layer as the zero, and within 2.6 with the pure metal as the zero. All four slopes that were checked in Cu were 0.4 to 1.2 mJ/m² too negative, so the sign of a slope smaller than that is unsure. Lower states are sought only in the stacks with Fe or Co, from four other starts, which may miss one. Any other cell with spin starts from one state.", "values": [{"property": "volume that one dissolved atom adds", "value": 4.334, "unit": "Å³"}, {"property": "stacking-fault energy of the pure metal", "value": 51.074, "unit": "mJ/m²"}, {"property": "slope of the stacking-fault energy", "value": 0.608, "unit": "mJ/m² per at.%"}], "report": "Cu is fcc here, with a = 3.577 Å and a bulk modulus of 163 GPa.\nIn the grain, Tc (in place of one Cu, 12 neighbours at 2.56 Å and the next at 3.58, +0.9 µB) changes the volume by +4.33 Å³, or +38% of one Cu atom's. The learned potential PET-OMat relaxed that cell, and r²SCAN relaxed it further.\nAt 0 K, the intrinsic stacking fault of pure Cu costs 51.1 mJ/m². With Tc as a quarter of the first, second or third layer from the fault, it costs 60.1, 64.0 or 58.2. In so thin a stack the solute's images can shift all three alike, so the third is taken as the zero. A random solution has the first two's differences from it on both sides of the fault, so each at.% changes the fault's energy by +0.61 mJ/m².\nTc started with a spin, and keeps 1.1 µB with no fault, and 0.8, 1.1 and 1.1 µB with one.", "cells": [{"cell": "clean grain", "dft_version": "0.2.0", "k_mesh": [6, 6, 6], "energy_eV": -716173.368090774, "stress_GPa": [[-0.0239, 0.0, -0.0], [0.0, -0.0239, -0.0], [-0.0, -0.0, -0.0239]], "total_site_moment_bohr_magnetons": 0.0, "start_made_by": "the ideal lattice", "start_angstrom": {"symbols": ["Cu", "Cu", "Cu", "Cu", "Cu", "Cu", "Cu", "Cu", "Cu", "Cu", "Cu", "Cu", "Cu", "Cu", "Cu", "Cu", "Cu", "Cu", "Cu", "Cu", "Cu", "Cu", "Cu", "Cu", "Cu", "Cu", "Cu", "Cu", "Cu", "Cu", "Cu", "Cu", "Cu", "Cu", "Cu", "Cu", "Cu", "Cu", "Cu", "Cu", "Cu", "Cu", "Cu", "Cu", "Cu", "Cu", "Cu", "Cu", "Cu", "Cu", "Cu", "Cu", "Cu", "Cu", "Cu", "Cu", "Cu", "Cu", "Cu", "Cu", "Cu", "Cu", "Cu", "Cu", "Cu", "Cu", "Cu", "Cu", "Cu", "Cu", "Cu", "Cu", "Cu", "Cu", "Cu", "Cu", "Cu", "Cu", "Cu", "Cu", "Cu", "Cu", "Cu", "Cu", "Cu", "Cu", "Cu", "Cu", "Cu", "Cu", "Cu", "Cu", "Cu", "Cu", "Cu", "Cu", "Cu", "Cu", "Cu", "Cu", "Cu", "Cu", "Cu", "Cu", "Cu", "Cu", "Cu", "Cu"], "cell": [[10.7304, 0.0, 0.0], [0.0, 10.7304, 0.0], [0.0, 0.0, 10.7304]], "positions": [[0.0, 0.0, 0.0], [0.0, 1.7884, 1.7884], [1.7884, 0.0, 1.7884], [1.7884, 1.7884, 0.0], [0.0, 0.0, 3.5768], [0.0, 1.7884, 5.3652], [1.7884, 0.0, 5.3652], [1.7884, 1.7884, 3.5768], [0.0, 0.0, 7.1536], [0.0, 1.7884, 8.942], [1.7884, 0.0, 8.942], [1.7884, 1.7884, 7.1536], [0.0, 3.5768, 0.0], [0.0, 5.3652, 1.7884], [1.7884, 3.5768, 1.7884], [1.7884, 5.3652, 0.0], [0.0, 3.5768, 3.5768], [0.0, 5.3652, 5.3652], [1.7884, 3.5768, 5.3652], [1.7884, 5.3652, 3.5768], [0.0, 3.5768, 7.1536], [0.0, 5.3652, 8.942], [1.7884, 3.5768, 8.942], [1.7884, 5.3652, 7.1536], [0.0, 7.1536, 0.0], [0.0, 8.942, 1.7884], [1.7884, 7.1536, 1.7884], [1.7884, 8.942, 0.0], [0.0, 7.1536, 3.5768], [0.0, 8.942, 5.3652], [1.7884, 7.1536, 5.3652], [1.7884, 8.942, 3.5768], [0.0, 7.1536, 7.1536], [0.0, 8.942, 8.942], [1.7884, 7.1536, 8.942], [1.7884, 8.942, 7.1536], [3.5768, 0.0, 0.0], [3.5768, 1.7884, 1.7884], [5.3652, 0.0, 1.7884], [5.3652, 1.7884, 0.0], [3.5768, 0.0, 3.5768], [3.5768, 1.7884, 5.3652], [5.3652, 0.0, 5.3652], [5.3652, 1.7884, 3.5768], [3.5768, 0.0, 7.1536], [3.5768, 1.7884, 8.942], [5.3652, 0.0, 8.942], [5.3652, 1.7884, 7.1536], [3.5768, 3.5768, 0.0], [3.5768, 5.3652, 1.7884], [5.3652, 3.5768, 1.7884], [5.3652, 5.3652, 0.0], [3.5768, 3.5768, 3.5768], [3.5768, 5.3652, 5.3652], [5.3652, 3.5768, 5.3652], [5.3652, 5.3652, 3.5768], [3.5768, 3.5768, 7.1536], [3.5768, 5.3652, 8.942], [5.3652, 3.5768, 8.942], [5.3652, 5.3652, 7.1536], [3.5768, 7.1536, 0.0], [3.5768, 8.942, 1.7884], [5.3652, 7.1536, 1.7884], [5.3652, 8.942, 0.0], [3.5768, 7.1536, 3.5768], [3.5768, 8.942, 5.3652], [5.3652, 7.1536, 5.3652], [5.3652, 8.942, 3.5768], [3.5768, 7.1536, 7.1536], [3.5768, 8.942, 8.942], [5.3652, 7.1536, 8.942], [5.3652, 8.942, 7.1536], [7.1536, 0.0, 0.0], [7.1536, 1.7884, 1.7884], [8.942, 0.0, 1.7884], [8.942, 1.7884, 0.0], [7.1536, 0.0, 3.5768], [7.1536, 1.7884, 5.3652], [8.942, 0.0, 5.3652], [8.942, 1.7884, 3.5768], [7.1536, 0.0, 7.1536], [7.1536, 1.7884, 8.942], [8.942, 0.0, 8.942], [8.942, 1.7884, 7.1536], [7.1536, 3.5768, 0.0], [7.1536, 5.3652, 1.7884], [8.942, 3.5768, 1.7884], [8.942, 5.3652, 0.0], [7.1536, 3.5768, 3.5768], [7.1536, 5.3652, 5.3652], [8.942, 3.5768, 5.3652], [8.942, 5.3652, 3.5768], [7.1536, 3.5768, 7.1536], [7.1536, 5.3652, 8.942], [8.942, 3.5768, 8.942], [8.942, 5.3652, 7.1536], [7.1536, 7.1536, 0.0], [7.1536, 8.942, 1.7884], [8.942, 7.1536, 1.7884], [8.942, 8.942, 0.0], [7.1536, 7.1536, 3.5768], [7.1536, 8.942, 5.3652], [8.942, 7.1536, 5.3652], [8.942, 8.942, 3.5768], [7.1536, 7.1536, 7.1536], [7.1536, 8.942, 8.942], [8.942, 7.1536, 8.942], [8.942, 8.942, 7.1536]]}, "relaxed_by_dft_angstrom": {"symbols": ["Cu", "Cu", "Cu", "Cu", "Cu", "Cu", "Cu", "Cu", "Cu", "Cu", "Cu", "Cu", "Cu", "Cu", "Cu", "Cu", "Cu", "Cu", "Cu", "Cu", "Cu", "Cu", "Cu", "Cu", "Cu", "Cu", "Cu", "Cu", "Cu", "Cu", "Cu", "Cu", "Cu", "Cu", "Cu", "Cu", "Cu", "Cu", "Cu", "Cu", "Cu", "Cu", "Cu", "Cu", "Cu", "Cu", "Cu", "Cu", "Cu", "Cu", "Cu", "Cu", "Cu", "Cu", "Cu", "Cu", "Cu", "Cu", "Cu", "Cu", "Cu", "Cu", "Cu", "Cu", "Cu", "Cu", "Cu", "Cu", "Cu", "Cu", "Cu", "Cu", "Cu", "Cu", "Cu", "Cu", "Cu", "Cu", "Cu", "Cu", "Cu", "Cu", "Cu", "Cu", "Cu", "Cu", "Cu", "Cu", "Cu", "Cu", "Cu", "Cu", "Cu", "Cu", "Cu", "Cu", "Cu", "Cu", "Cu", "Cu", "Cu", "Cu", "Cu", "Cu", "Cu", "Cu", "Cu", "Cu"], "cell": [[10.7304, 0.0, 0.0], [0.0, 10.7304, 0.0], [0.0, 0.0, 10.7304]], "positions": [[-0.0, -0.0, -0.0], [-0.0, 1.7884, 1.7884], [1.7884, -0.0, 1.7884], [1.7884, 1.7884, -0.0], [-0.0, -0.0, 3.5768], [-0.0, 1.7884, 5.3652], [1.7884, -0.0, 5.3652], [1.7884, 1.7884, 3.5768], [-0.0, -0.0, 7.1536], [-0.0, 1.7884, 8.942], [1.7884, -0.0, 8.942], [1.7884, 1.7884, 7.1536], [-0.0, 3.5768, -0.0], [-0.0, 5.3652, 1.7884], [1.7884, 3.5768, 1.7884], [1.7884, 5.3652, -0.0], [-0.0, 3.5768, 3.5768], [-0.0, 5.3652, 5.3652], [1.7884, 3.5768, 5.3652], [1.7884, 5.3652, 3.5768], [-0.0, 3.5768, 7.1536], [-0.0, 5.3652, 8.942], [1.7884, 3.5768, 8.942], [1.7884, 5.3652, 7.1536], [-0.0, 7.1536, -0.0], [-0.0, 8.942, 1.7884], [1.7884, 7.1536, 1.7884], [1.7884, 8.942, -0.0], [-0.0, 7.1536, 3.5768], [-0.0, 8.942, 5.3652], [1.7884, 7.1536, 5.3652], [1.7884, 8.942, 3.5768], [-0.0, 7.1536, 7.1536], [-0.0, 8.942, 8.942], [1.7884, 7.1536, 8.942], [1.7884, 8.942, 7.1536], [3.5768, -0.0, -0.0], [3.5768, 1.7884, 1.7884], [5.3652, -0.0, 1.7884], [5.3652, 1.7884, -0.0], [3.5768, -0.0, 3.5768], [3.5768, 1.7884, 5.3652], [5.3652, -0.0, 5.3652], [5.3652, 1.7884, 3.5768], [3.5768, -0.0, 7.1536], [3.5768, 1.7884, 8.942], [5.3652, -0.0, 8.942], [5.3652, 1.7884, 7.1536], [3.5768, 3.5768, -0.0], [3.5768, 5.3652, 1.7884], [5.3652, 3.5768, 1.7884], [5.3652, 5.3652, -0.0], [3.5768, 3.5768, 3.5768], [3.5768, 5.3652, 5.3652], [5.3652, 3.5768, 5.3652], [5.3652, 5.3652, 3.5768], [3.5768, 3.5768, 7.1536], [3.5768, 5.3652, 8.942], [5.3652, 3.5768, 8.942], [5.3652, 5.3652, 7.1536], [3.5768, 7.1536, -0.0], [3.5768, 8.942, 1.7884], [5.3652, 7.1536, 1.7884], [5.3652, 8.942, -0.0], [3.5768, 7.1536, 3.5768], [3.5768, 8.942, 5.3652], [5.3652, 7.1536, 5.3652], [5.3652, 8.942, 3.5768], [3.5768, 7.1536, 7.1536], [3.5768, 8.942, 8.942], [5.3652, 7.1536, 8.942], [5.3652, 8.942, 7.1536], [7.1536, -0.0, -0.0], [7.1536, 1.7884, 1.7884], [8.942, -0.0, 1.7884], [8.942, 1.7884, -0.0], [7.1536, -0.0, 3.5768], [7.1536, 1.7884, 5.3652], [8.942, -0.0, 5.3652], [8.942, 1.7884, 3.5768], [7.1536, -0.0, 7.1536], [7.1536, 1.7884, 8.942], [8.942, -0.0, 8.942], [8.942, 1.7884, 7.1536], [7.1536, 3.5768, -0.0], [7.1536, 5.3652, 1.7884], [8.942, 3.5768, 1.7884], [8.942, 5.3652, -0.0], [7.1536, 3.5768, 3.5768], [7.1536, 5.3652, 5.3652], [8.942, 3.5768, 5.3652], [8.942, 5.3652, 3.5768], [7.1536, 3.5768, 7.1536], [7.1536, 5.3652, 8.942], [8.942, 3.5768, 8.942], [8.942, 5.3652, 7.1536], [7.1536, 7.1536, -0.0], [7.1536, 8.942, 1.7884], [8.942, 7.1536, 1.7884], [8.942, 8.942, -0.0], [7.1536, 7.1536, 3.5768], [7.1536, 8.942, 5.3652], [8.942, 7.1536, 5.3652], [8.942, 8.942, 3.5768], [7.1536, 7.1536, 7.1536], [7.1536, 8.942, 8.942], [8.942, 7.1536, 8.942], [8.942, 8.942, 7.1536]]}}, {"cell": "grain with one Tc", "site": "in place of one Cu, 12 neighbours at 2.56 Å and the next at 3.58, +0.9 µB", "energy_from_the_grain_eV": 0.0, "dft_version": "0.2.0", "k_mesh": [6, 6, 6], "energy_eV": -714950.1918498173, "stress_GPa": [[-0.5964, 0.0, -0.0], [0.0, -0.5964, -0.0], [-0.0, -0.0, -0.5964]], "total_site_moment_bohr_magnetons": 1.23, "start_made_by": "relaxation in the learned potential PET-OMat", "start_angstrom": {"symbols": ["Tc", "Cu", "Cu", "Cu", "Cu", "Cu", "Cu", "Cu", "Cu", "Cu", "Cu", "Cu", "Cu", "Cu", "Cu", "Cu", "Cu", "Cu", "Cu", "Cu", "Cu", "Cu", "Cu", "Cu", "Cu", "Cu", "Cu", "Cu", "Cu", "Cu", "Cu", "Cu", "Cu", "Cu", "Cu", "Cu", "Cu", "Cu", "Cu", "Cu", "Cu", "Cu", "Cu", "Cu", "Cu", "Cu", "Cu", "Cu", "Cu", "Cu", "Cu", "Cu", "Cu", "Cu", "Cu", "Cu", "Cu", "Cu", "Cu", "Cu", "Cu", "Cu", "Cu", "Cu", "Cu", "Cu", "Cu", "Cu", "Cu", "Cu", "Cu", "Cu", "Cu", "Cu", "Cu", "Cu", "Cu", "Cu", "Cu", "Cu", "Cu", "Cu", "Cu", "Cu", "Cu", "Cu", "Cu", "Cu", "Cu", "Cu", "Cu", "Cu", "Cu", "Cu", "Cu", "Cu", "Cu", "Cu", "Cu", "Cu", "Cu", "Cu", "Cu", "Cu", "Cu", "Cu", "Cu", "Cu"], "cell": [[10.7304, 0.0, 0.0], [0.0, 10.7304, 0.0], [0.0, 0.0, 10.7304]], "positions": [[0.001142, 0.002503, 0.005775], [0.001142, 1.811872, 1.815143], [1.81051, 0.002503, 1.815143], [1.81051, 1.811872, 0.005775], [0.001142, 0.002503, 3.581366], [0.001142, 1.791324, 5.370975], [1.789963, 0.002503, 5.370975], [1.794461, 1.795822, 3.590403], [0.001142, 0.002503, 7.160584], [0.001142, 1.811872, 8.926807], [1.81051, 0.002503, 8.926807], [1.794461, 1.795822, 7.151547], [0.001142, 3.578094, 0.005775], [0.001142, 5.367703, 1.794596], [1.794461, 3.587131, 1.799094], [1.789963, 5.367703, 0.005775], [0.001142, 3.587034, 3.590306], [0.001142, 5.367703, 5.370975], [1.791596, 3.58234, 5.370975], [1.791596, 5.367703, 3.585612], [0.001142, 3.587034, 7.151644], [0.001142, 5.367703, 8.947354], [1.794461, 3.587131, 8.942856], [1.791596, 5.367703, 7.156339], [0.001142, 7.157312, 0.005775], [0.001142, 8.923535, 1.815143], [1.794461, 7.148275, 1.799094], [1.81051, 8.923535, 0.005775], [0.001142, 7.148372, 3.590306], [0.001142, 8.944082, 5.370975], [1.791596, 7.153067, 5.370975], [1.794461, 8.939584, 3.590403], [0.001142, 7.148372, 7.151644], [0.001142, 8.923535, 8.926807], [1.794461, 7.148275, 8.942856], [1.794461, 8.939584, 7.151547], [3.576733, 0.002503, 0.005775], [3.585769, 1.795822, 1.799094], [5.366342, 0.002503, 1.794596], [5.366342, 1.791324, 0.005775], [3.585672, 0.002503, 3.590306], [3.580978, 1.792958, 5.370975], [5.366342, 0.002503, 5.370975], [5.366342, 1.792958, 3.585612], [3.585672, 0.002503, 7.151644], [3.585769, 1.795822, 8.942856], [5.366342, 0.002503, 8.947354], [5.366342, 1.792958, 7.156339], [3.585672, 3.587034, 0.005775], [3.580978, 5.367703, 1.79623], [5.366342, 3.58234, 1.79623], [5.366342, 5.367703, 0.005775], [3.580909, 3.582271, 3.585543], [3.579912, 5.367703, 5.370975], [5.366342, 3.581273, 5.370975], [5.366342, 5.367703, 3.584545], [3.580909, 3.582271, 7.156408], [3.580978, 5.367703, 8.94572], [5.366342, 3.58234, 8.94572], [5.366342, 5.367703, 7.157405], [3.585672, 7.148372, 0.005775], [3.585769, 8.939584, 1.799094], [5.366342, 7.153067, 1.79623], [5.366342, 8.944082, 0.005775], [3.580909, 7.153136, 3.585543], [3.580978, 8.942448, 5.370975], [5.366342, 7.154133, 5.370975], [5.366342, 8.942448, 3.585612], [3.580909, 7.153136, 7.156408], [3.585769, 8.939584, 8.942856], [5.366342, 7.153067, 8.94572], [5.366342, 8.942448, 7.156339], [7.15595, 0.002503, 0.005775], [7.146914, 1.795822, 1.799094], [8.922173, 0.002503, 1.815143], [8.922173, 1.811872, 0.005775], [7.147011, 0.002503, 3.590306], [7.151705, 1.792958, 5.370975], [8.942721, 0.002503, 5.370975], [8.938222, 1.795822, 3.590403], [7.147011, 0.002503, 7.151644], [7.146914, 1.795822, 8.942856], [8.922173, 0.002503, 8.926807], [8.938222, 1.795822, 7.151547], [7.147011, 3.587034, 0.005775], [7.151705, 5.367703, 1.79623], [8.938222, 3.587131, 1.799094], [8.942721, 5.367703, 0.005775], [7.151774, 3.582271, 3.585543], [7.152771, 5.367703, 5.370975], [8.941087, 3.58234, 5.370975], [8.941087, 5.367703, 3.585612], [7.151774, 3.582271, 7.156408], [7.151705, 5.367703, 8.94572], [8.938222, 3.587131, 8.942856], [8.941087, 5.367703, 7.156339], [7.147011, 7.148372, 0.005775], [7.146914, 8.939584, 1.799094], [8.938222, 7.148275, 1.799094], [8.922173, 8.923535, 0.005775], [7.151774, 7.153136, 3.585543], [7.151705, 8.942448, 5.370975], [8.941087, 7.153067, 5.370975], [8.938222, 8.939584, 3.590403], [7.151774, 7.153136, 7.156408], [7.146914, 8.939584, 8.942856], [8.938222, 7.148275, 8.942856], [8.938222, 8.939584, 7.151547]]}, "relaxed_by_dft_angstrom": {"symbols": ["Tc", "Cu", "Cu", "Cu", "Cu", "Cu", "Cu", "Cu", "Cu", "Cu", "Cu", "Cu", "Cu", "Cu", "Cu", "Cu", "Cu", "Cu", "Cu", "Cu", "Cu", "Cu", "Cu", "Cu", "Cu", "Cu", "Cu", "Cu", "Cu", "Cu", "Cu", "Cu", "Cu", "Cu", "Cu", "Cu", "Cu", "Cu", "Cu", "Cu", "Cu", "Cu", "Cu", "Cu", "Cu", "Cu", "Cu", "Cu", "Cu", "Cu", "Cu", "Cu", "Cu", "Cu", "Cu", "Cu", "Cu", "Cu", "Cu", "Cu", "Cu", "Cu", "Cu", "Cu", "Cu", "Cu", "Cu", "Cu", "Cu", "Cu", "Cu", "Cu", "Cu", "Cu", "Cu", "Cu", "Cu", "Cu", "Cu", "Cu", "Cu", "Cu", "Cu", "Cu", "Cu", "Cu", "Cu", "Cu", "Cu", "Cu", "Cu", "Cu", "Cu", "Cu", "Cu", "Cu", "Cu", "Cu", "Cu", "Cu", "Cu", "Cu", "Cu", "Cu", "Cu", "Cu", "Cu", "Cu"], "cell": [[10.7304, 0.0, 0.0], [0.0, 10.7304, 0.0], [0.0, 0.0, 10.7304]], "positions": [[0.001142, 0.002503, 0.005775], [0.001142, 1.815521, 1.818793], [1.81416, 0.002503, 1.818793], [1.81416, 1.815521, 0.005775], [0.001142, 0.002503, 3.584858], [0.001142, 1.792163, 5.370975], [1.790802, 0.002503, 5.370975], [1.793829, 1.79519, 3.589541], [0.001142, 0.002503, 7.157092], [0.001142, 1.815521, 8.923157], [1.81416, 0.002503, 8.923157], [1.793829, 1.79519, 7.152409], [0.001142, 3.581586, 0.005775], [0.001142, 5.367703, 1.795435], [1.793829, 3.586269, 1.798462], [1.790802, 5.367703, 0.005775], [0.001142, 3.588439, 3.591711], [0.001142, 5.367703, 5.370975], [1.792286, 3.581698, 5.370975], [1.792286, 5.367703, 3.58497], [0.001142, 3.588439, 7.150239], [0.001142, 5.367703, 8.946515], [1.793829, 3.586269, 8.943488], [1.792286, 5.367703, 7.15698], [0.001142, 7.153821, 0.005775], [0.001142, 8.919885, 1.818793], [1.793829, 7.149137, 1.798462], [1.81416, 8.919885, 0.005775], [0.001142, 7.146967, 3.591711], [0.001142, 8.943243, 5.370975], [1.792286, 7.153708, 5.370975], [1.793829, 8.940216, 3.589541], [0.001142, 7.146967, 7.150239], [0.001142, 8.919885, 8.923157], [1.793829, 7.149137, 8.943488], [1.793829, 8.940216, 7.152409], [3.580224, 0.002503, 0.005775], [3.584908, 1.79519, 1.798462], [5.366342, 0.002503, 1.795435], [5.366342, 1.792163, 0.005775], [3.587077, 0.002503, 3.591711], [3.580337, 1.793647, 5.370975], [5.366342, 0.002503, 5.370975], [5.366342, 1.793647, 3.58497], [3.587077, 0.002503, 7.150239], [3.584908, 1.79519, 8.943488], [5.366342, 0.002503, 8.946515], [5.366342, 1.793647, 7.15698], [3.587077, 3.588439, 0.005775], [3.580337, 5.367703, 1.796919], [5.366342, 3.581698, 1.796919], [5.366342, 5.367703, 0.005775], [3.579952, 3.581314, 3.584586], [3.579815, 5.367703, 5.370975], [5.366342, 3.581177, 5.370975], [5.366342, 5.367703, 3.584449], [3.579952, 3.581314, 7.157365], [3.580337, 5.367703, 8.945031], [5.366342, 3.581698, 8.945031], [5.366342, 5.367703, 7.157501], [3.587077, 7.146967, 0.005775], [3.584908, 8.940216, 1.798462], [5.366342, 7.153708, 1.796919], [5.366342, 8.943243, 0.005775], [3.579952, 7.154093, 3.584586], [3.580337, 8.941759, 5.370975], [5.366342, 7.15423, 5.370975], [5.366342, 8.941759, 3.58497], [3.579952, 7.154093, 7.157365], [3.584908, 8.940216, 8.943488], [5.366342, 7.153708, 8.945031], [5.366342, 8.941759, 7.15698], [7.152459, 0.002503, 0.005775], [7.147776, 1.79519, 1.798462], [8.918523, 0.002503, 1.818793], [8.918523, 1.815521, 0.005775], [7.145606, 0.002503, 3.591711], [7.152347, 1.793647, 5.370975], [8.941881, 0.002503, 5.370975], [8.938855, 1.79519, 3.589541], [7.145606, 0.002503, 7.150239], [7.147776, 1.79519, 8.943488], [8.918523, 0.002503, 8.923157], [8.938855, 1.79519, 7.152409], [7.145606, 3.588439, 0.005775], [7.152347, 5.367703, 1.796919], [8.938855, 3.586269, 1.798462], [8.941881, 5.367703, 0.005775], [7.152731, 3.581314, 3.584586], [7.152868, 5.367703, 5.370975], [8.940398, 3.581698, 5.370975], [8.940398, 5.367703, 3.58497], [7.152731, 3.581314, 7.157365], [7.152347, 5.367703, 8.945031], [8.938855, 3.586269, 8.943488], [8.940398, 5.367703, 7.15698], [7.145606, 7.146967, 0.005775], [7.147776, 8.940216, 1.798462], [8.938855, 7.149137, 1.798462], [8.918523, 8.919885, 0.005775], [7.152731, 7.154093, 3.584586], [7.152347, 8.941759, 5.370975], [8.940398, 7.153708, 5.370975], [8.938855, 8.940216, 3.589541], [7.152731, 7.154093, 7.157365], [7.147776, 8.940216, 8.943488], [8.938855, 7.149137, 8.943488], [8.938855, 8.940216, 7.152409]]}}, {"cell": "close-packed stack, pure, with no fault", "dft_version": "0.2.0", "k_mesh": [17, 17, 6], "energy_eV": -159149.63501118048, "stress_GPa": [[0.0188, -0.0, 0.0], [-0.0, 0.0188, -0.0], [0.0, -0.0, -0.026]], "total_site_moment_bohr_magnetons": 0.0, "start_made_by": "the ideal lattice", "start_angstrom": {"symbols": ["Cu", "Cu", "Cu", "Cu", "Cu", "Cu", "Cu", "Cu", "Cu", "Cu", "Cu", "Cu", "Cu", "Cu", "Cu", "Cu", "Cu", "Cu", "Cu", "Cu", "Cu", "Cu", "Cu", "Cu"], "cell": [[5.058642, -0.0, 0.0], [2.529321, 4.380912, 0.0], [0.0, -0.0, 12.391091]], "positions": [[0.0, 0.0, 0.0], [1.26466, 2.190456, 0.0], [2.529321, -0.0, 0.0], [3.793981, 2.190456, 0.0], [1.26466, 0.730152, 2.065182], [2.529321, 2.920608, 2.065182], [3.793981, 0.730152, 2.065182], [5.058642, 2.920608, 2.065182], [2.529321, 1.460304, 4.130364], [3.793981, 3.65076, 4.130364], [5.058642, 1.460304, 4.130364], [6.323302, 3.65076, 4.130364], [3.793981, 2.190456, 6.195546], [2.529321, -0.0, 6.195546], [1.26466, 2.190456, 6.195546], [0.0, -0.0, 6.195546], [5.058642, 2.920608, 8.260728], [3.793981, 0.730152, 8.260728], [2.529321, 2.920608, 8.260728], [1.26466, 0.730152, 8.260728], [6.323302, 3.65076, 10.32591], [5.058642, 1.460304, 10.32591], [3.793981, 3.65076, 10.32591], [2.529321, 1.460304, 10.32591]]}, "relaxed_by_dft_angstrom": {"symbols": ["Cu", "Cu", "Cu", "Cu", "Cu", "Cu", "Cu", "Cu", "Cu", "Cu", "Cu", "Cu", "Cu", "Cu", "Cu", "Cu", "Cu", "Cu", "Cu", "Cu", "Cu", "Cu", "Cu", "Cu"], "cell": [[5.058642, 0.0, 0.0], [2.529321, 4.380912, 0.0], [0.0, 0.0, 12.391091]], "positions": [[-0.0, -0.0, 0.0], [1.26466, 2.190456, 0.0], [2.529321, -0.0, 0.0], [3.793981, 2.190456, 0.0], [1.26466, 0.730152, 2.065182], [2.529321, 2.920608, 2.065182], [3.793981, 0.730152, 2.065182], [5.058642, 2.920608, 2.065182], [2.529321, 1.460304, 4.130364], [3.793981, 3.65076, 4.130364], [5.058642, 1.460304, 4.130364], [6.323302, 3.65076, 4.130364], [3.793981, 2.190456, 6.195546], [2.529321, -0.0, 6.195546], [1.26466, 2.190456, 6.195546], [-0.0, -0.0, 6.195546], [5.058642, 2.920608, 8.260728], [3.793981, 0.730152, 8.260728], [2.529321, 2.920608, 8.260728], [1.26466, 0.730152, 8.260728], [6.323302, 3.65076, 10.32591], [5.058642, 1.460304, 10.32591], [3.793981, 3.65076, 10.32591], [2.529321, 1.460304, 10.32591]]}}, {"cell": "close-packed stack, pure, with a fault", "dft_version": "0.2.0", "k_mesh": [17, 17, 6], "energy_eV": -159149.56436518327, "stress_GPa": [[0.0863, -0.001, 0.0045], [-0.001, 0.0851, -0.0026], [0.0045, -0.0026, -0.3107]], "total_site_moment_bohr_magnetons": 0.0, "start_made_by": "the ideal lattice", "start_angstrom": {"symbols": ["Cu", "Cu", "Cu", "Cu", "Cu", "Cu", "Cu", "Cu", "Cu", "Cu", "Cu", "Cu", "Cu", "Cu", "Cu", "Cu", "Cu", "Cu", "Cu", "Cu", "Cu", "Cu", "Cu", "Cu"], "cell": [[5.058642, -0.0, 0.0], [2.529321, 4.380912, 0.0], [-1.26466, 0.730152, 12.391091]], "positions": [[0.0, 0.0, 0.0], [1.26466, 2.190456, 0.0], [2.529321, -0.0, 0.0], [3.793981, 2.190456, 0.0], [1.26466, 0.730152, 2.065182], [2.529321, 2.920608, 2.065182], [3.793981, 0.730152, 2.065182], [5.058642, 2.920608, 2.065182], [2.529321, 1.460304, 4.130364], [3.793981, 3.65076, 4.130364], [5.058642, 1.460304, 4.130364], [6.323302, 3.65076, 4.130364], [3.793981, 2.190456, 6.195546], [5.058642, 4.380912, 6.195546], [1.26466, 2.190456, 6.195546], [2.529321, 4.380912, 6.195546], [5.058642, 2.920608, 8.260728], [3.793981, 0.730152, 8.260728], [2.529321, 2.920608, 8.260728], [1.26466, 0.730152, 8.260728], [1.26466, 3.65076, 10.32591], [0.0, 1.460304, 10.32591], [3.793981, 3.65076, 10.32591], [2.529321, 1.460304, 10.32591]]}, "relaxed_by_dft_angstrom": {"symbols": ["Cu", "Cu", "Cu", "Cu", "Cu", "Cu", "Cu", "Cu", "Cu", "Cu", "Cu", "Cu", "Cu", "Cu", "Cu", "Cu", "Cu", "Cu", "Cu", "Cu", "Cu", "Cu", "Cu", "Cu"], "cell": [[5.058642, 0.0, 0.0], [2.529321, 4.380912, 0.0], [-1.26466, 0.730152, 12.391091]], "positions": [[2.9e-05, -1.7e-05, 0.003569], [1.264689, 2.190439, 0.003569], [2.52935, -1.7e-05, 0.003569], [3.79401, 2.190439, 0.003569], [1.264682, 0.730139, 2.069665], [2.529342, 2.920595, 2.069665], [3.794003, 0.730139, 2.069665], [5.058663, 2.920595, 2.069665], [2.52933, 1.460299, 4.131481], [3.793991, 3.650755, 4.131481], [5.058651, 1.460299, 4.131481], [6.323312, 3.650755, 4.131481], [3.793972, 2.190461, 6.194429], [5.058632, 4.380917, 6.194429], [1.264651, 2.190461, 6.194429], [2.529311, 4.380917, 6.194429], [5.05862, 2.920621, 8.256245], [3.79396, 0.730165, 8.256245], [2.529299, 2.920621, 8.256245], [1.264639, 0.730165, 8.256245], [1.264631, 3.650777, 10.322341], [-2.9e-05, 1.460321, 10.322341], [3.793952, 3.650777, 10.322341], [2.529292, 1.460321, 10.322341]]}}, {"cell": "close-packed stack, one Tc, with no fault", "dft_version": "0.2.0", "k_mesh": [17, 17, 6], "energy_eV": -157926.28462610394, "stress_GPa": [[-0.3383, -0.0, -0.0], [-0.0, -0.3383, -0.0], [-0.0, -0.0, -0.0337]], "total_site_moment_bohr_magnetons": 1.44, "start_made_by": "the ideal lattice", "start_angstrom": {"symbols": ["Tc", "Cu", "Cu", "Cu", "Cu", "Cu", "Cu", "Cu", "Cu", "Cu", "Cu", "Cu", "Cu", "Cu", "Cu", "Cu", "Cu", "Cu", "Cu", "Cu", "Cu", "Cu", "Cu", "Cu"], "cell": [[5.085512, 0.0, 0.0], [2.542756, 4.404183, 0.0], [0.0, 0.0, 12.456909]], "positions": [[0.0, 0.0, 0.0], [1.271378, 2.202091, 0.0], [2.542756, 0.0, 0.0], [3.814134, 2.202091, 0.0], [1.271378, 0.73403, 2.076152], [2.542756, 2.936122, 2.076152], [3.814134, 0.73403, 2.076152], [5.085512, 2.936122, 2.076152], [2.542756, 1.468061, 4.152303], [3.814134, 3.670152, 4.152303], [5.085512, 1.468061, 4.152303], [6.35689, 3.670152, 4.152303], [3.814134, 2.202091, 6.228455], [2.542756, 0.0, 6.228455], [1.271378, 2.202091, 6.228455], [0.0, 0.0, 6.228455], [5.085512, 2.936122, 8.304606], [3.814134, 0.73403, 8.304606], [2.542756, 2.936122, 8.304606], [1.271378, 0.73403, 8.304606], [6.35689, 3.670152, 10.380758], [5.085512, 1.468061, 10.380758], [3.814134, 3.670152, 10.380758], [2.542756, 1.468061, 10.380758]]}, "relaxed_by_dft_angstrom": {"symbols": ["Tc", "Cu", "Cu", "Cu", "Cu", "Cu", "Cu", "Cu", "Cu", "Cu", "Cu", "Cu", "Cu", "Cu", "Cu", "Cu", "Cu", "Cu", "Cu", "Cu", "Cu", "Cu", "Cu", "Cu"], "cell": [[5.085512, 0.0, 0.0], [2.542756, 4.404183, 0.0], [0.0, 0.0, 12.456909]], "positions": [[0.0, -0.0, 0.0], [1.271378, 2.202091, 0.0], [2.542756, -0.0, 0.0], [3.814134, 2.202091, 0.0], [1.280602, 0.739356, 2.117345], [2.542756, 2.92547, 2.117345], [3.80491, 0.739356, 2.117345], [5.085512, 2.936122, 2.079069], [2.542756, 1.468061, 4.183402], [3.818044, 3.667895, 4.164474], [5.085512, 1.472576, 4.164474], [6.35298, 3.667895, 4.164474], [3.814134, 2.202091, 6.228455], [2.542756, -0.0, 6.228455], [1.271378, 2.202091, 6.228455], [0.0, -0.0, 6.228455], [5.085512, 2.936122, 8.273507], [3.810224, 0.736288, 8.292435], [2.542756, 2.931607, 8.292435], [1.275288, 0.736288, 8.292435], [6.347666, 3.664827, 10.339565], [5.085512, 1.478712, 10.339565], [3.823358, 3.664827, 10.339565], [2.542756, 1.468061, 10.37784]]}}, {"cell": "close-packed stack, one Tc in layer 1 from a fault", "dft_version": "0.2.0", "k_mesh": [17, 17, 6], "energy_eV": -157926.2006478183, "stress_GPa": [[-0.2161, 0.0128, -0.2188], [0.0128, -0.2013, 0.1263], [-0.2188, 0.1263, 0.1665]], "total_site_moment_bohr_magnetons": 1.04, "start_made_by": "the ideal lattice", "start_angstrom": {"symbols": ["Tc", "Cu", "Cu", "Cu", "Cu", "Cu", "Cu", "Cu", "Cu", "Cu", "Cu", "Cu", "Cu", "Cu", "Cu", "Cu", "Cu", "Cu", "Cu", "Cu", "Cu", "Cu", "Cu", "Cu"], "cell": [[5.085512, 0.0, 0.0], [2.542756, 4.404183, 0.0], [-1.271378, 0.73403, 12.456909]], "positions": [[0.0, 0.0, 0.0], [1.271378, 2.202091, 0.0], [2.542756, 0.0, 0.0], [3.814134, 2.202091, 0.0], [1.271378, 0.73403, 2.076152], [2.542756, 2.936122, 2.076152], [3.814134, 0.73403, 2.076152], [5.085512, 2.936122, 2.076152], [2.542756, 1.468061, 4.152303], [3.814134, 3.670152, 4.152303], [5.085512, 1.468061, 4.152303], [6.35689, 3.670152, 4.152303], [3.814134, 2.202091, 6.228455], [5.085512, 4.404183, 6.228455], [1.271378, 2.202091, 6.228455], [2.542756, 4.404183, 6.228455], [5.085512, 2.936122, 8.304606], [3.814134, 0.73403, 8.304606], [2.542756, 2.936122, 8.304606], [1.271378, 0.73403, 8.304606], [1.271378, 3.670152, 10.380758], [-0.0, 1.468061, 10.380758], [3.814134, 3.670152, 10.380758], [2.542756, 1.468061, 10.380758]]}, "relaxed_by_dft_angstrom": {"symbols": ["Tc", "Cu", "Cu", "Cu", "Cu", "Cu", "Cu", "Cu", "Cu", "Cu", "Cu", "Cu", "Cu", "Cu", "Cu", "Cu", "Cu", "Cu", "Cu", "Cu", "Cu", "Cu", "Cu", "Cu"], "cell": [[5.085512, 0.0, 0.0], [2.542756, 4.404183, 0.0], [-1.271378, 0.73403, 12.456909]], "positions": [[-0.00016, 9.2e-05, 0.002851], [1.292571, 2.189855, 0.003632], [2.542675, 0.024718, 0.002222], [3.792687, 2.189802, 0.002222], [1.275947, 0.740432, 2.12188], [2.539497, 2.928964, 2.12188], [3.801275, 0.741454, 2.12186], [5.081976, 2.938164, 2.061424], [2.53955, 1.469912, 4.187814], [3.818147, 3.667835, 4.166744], [5.083547, 1.476372, 4.159421], [6.348709, 3.667699, 4.159421], [3.817337, 2.200539, 6.230569], [5.088458, 4.402185, 6.230569], [1.267348, 2.204418, 6.227209], [2.539884, 4.405841, 6.220099], [5.084743, 2.936565, 8.288821], [3.817293, 0.732207, 8.291808], [2.546017, 2.936084, 8.280845], [1.273041, 0.731225, 8.280845], [1.276341, 3.659108, 10.339111], [0.012045, 1.469285, 10.339111], [3.817836, 3.668015, 10.390999], [2.540404, 1.469418, 10.33774]]}}, {"cell": "close-packed stack, one Tc in layer 2 from a fault", "dft_version": "0.2.0", "k_mesh": [17, 17, 6], "energy_eV": -157926.1951343531, "stress_GPa": [[-0.4387, -0.0147, -0.2089], [-0.0147, -0.4557, 0.1206], [-0.2089, 0.1206, -0.0641]], "total_site_moment_bohr_magnetons": 1.58, "start_made_by": "the ideal lattice", "start_angstrom": {"symbols": ["Cu", "Cu", "Cu", "Cu", "Tc", "Cu", "Cu", "Cu", "Cu", "Cu", "Cu", "Cu", "Cu", "Cu", "Cu", "Cu", "Cu", "Cu", "Cu", "Cu", "Cu", "Cu", "Cu", "Cu"], "cell": [[5.085512, 0.0, 0.0], [2.542756, 4.404183, 0.0], [-1.271378, 0.73403, 12.456909]], "positions": [[0.0, 0.0, 0.0], [1.271378, 2.202091, 0.0], [2.542756, 0.0, 0.0], [3.814134, 2.202091, 0.0], [1.271378, 0.73403, 2.076152], [2.542756, 2.936122, 2.076152], [3.814134, 0.73403, 2.076152], [5.085512, 2.936122, 2.076152], [2.542756, 1.468061, 4.152303], [3.814134, 3.670152, 4.152303], [5.085512, 1.468061, 4.152303], [6.35689, 3.670152, 4.152303], [3.814134, 2.202091, 6.228455], [5.085512, 4.404183, 6.228455], [1.271378, 2.202091, 6.228455], [2.542756, 4.404183, 6.228455], [5.085512, 2.936122, 8.304606], [3.814134, 0.73403, 8.304606], [2.542756, 2.936122, 8.304606], [1.271378, 0.73403, 8.304606], [1.271378, 3.670152, 10.380758], [-0.0, 1.468061, 10.380758], [3.814134, 3.670152, 10.380758], [2.542756, 1.468061, 10.380758]]}, "relaxed_by_dft_angstrom": {"symbols": ["Cu", "Cu", "Cu", "Cu", "Tc", "Cu", "Cu", "Cu", "Cu", "Cu", "Cu", "Cu", "Cu", "Cu", "Cu", "Cu", "Cu", "Cu", "Cu", "Cu", "Cu", "Cu", "Cu", "Cu"], "cell": [[5.085512, 0.0, 0.0], [2.542756, 4.404183, 0.0], [-1.271378, 0.73403, 12.456909]], "positions": [[-0.009139, -0.003409, -0.036124], [1.269761, 2.21171, -0.036124], [2.5512, -0.004875, -0.037307], [3.814964, 2.201612, -0.0035], [1.270488, 0.734544, 2.081764], [2.542185, 2.936451, 2.079576], [3.81324, 0.734804, 2.080075], [5.084395, 2.936509, 2.080075], [2.551791, 1.473523, 4.196601], [3.813921, 3.659596, 4.196601], [5.0739, 1.474765, 4.19767], [6.354129, 3.671746, 4.154462], [3.812374, 2.203107, 6.261282], [5.089939, 4.401627, 6.247783], [1.272527, 2.207646, 6.234995], [2.53852, 4.40041, 6.234995], [5.089512, 2.931878, 8.299601], [3.819809, 0.732687, 8.299601], [2.540583, 2.937376, 8.304567], [1.268408, 0.735745, 8.292721], [1.273512, 3.66892, 10.36089], [0.002273, 1.466748, 10.367615], [3.814503, 3.6685, 10.355638], [2.544372, 1.468567, 10.355638]]}}, {"cell": "close-packed stack, one Tc in layer 3 from a fault", "dft_version": "0.2.0", "k_mesh": [17, 17, 6], "energy_eV": -157926.20320318872, "stress_GPa": [[-0.4237, -0.0203, -0.2158], [-0.0203, -0.4472, 0.1246], [-0.2158, 0.1246, 0.0113]], "total_site_moment_bohr_magnetons": 1.54, "start_made_by": "the ideal lattice", "start_angstrom": {"symbols": ["Cu", "Cu", "Cu", "Cu", "Cu", "Cu", "Cu", "Cu", "Tc", "Cu", "Cu", "Cu", "Cu", "Cu", "Cu", "Cu", "Cu", "Cu", "Cu", "Cu", "Cu", "Cu", "Cu", "Cu"], "cell": [[5.085512, 0.0, 0.0], [2.542756, 4.404183, 0.0], [-1.271378, 0.73403, 12.456909]], "positions": [[0.0, 0.0, 0.0], [1.271378, 2.202091, 0.0], [2.542756, 0.0, 0.0], [3.814134, 2.202091, 0.0], [1.271378, 0.73403, 2.076152], [2.542756, 2.936122, 2.076152], [3.814134, 0.73403, 2.076152], [5.085512, 2.936122, 2.076152], [2.542756, 1.468061, 4.152303], [3.814134, 3.670152, 4.152303], [5.085512, 1.468061, 4.152303], [6.35689, 3.670152, 4.152303], [3.814134, 2.202091, 6.228455], [5.085512, 4.404183, 6.228455], [1.271378, 2.202091, 6.228455], [2.542756, 4.404183, 6.228455], [5.085512, 2.936122, 8.304606], [3.814134, 0.73403, 8.304606], [2.542756, 2.936122, 8.304606], [1.271378, 0.73403, 8.304606], [1.271378, 3.670152, 10.380758], [-0.0, 1.468061, 10.380758], [3.814134, 3.670152, 10.380758], [2.542756, 1.468061, 10.380758]]}, "relaxed_by_dft_angstrom": {"symbols": ["Cu", "Cu", "Cu", "Cu", "Cu", "Cu", "Cu", "Cu", "Tc", "Cu", "Cu", "Cu", "Cu", "Cu", "Cu", "Cu", "Cu", "Cu", "Cu", "Cu", "Cu", "Cu", "Cu", "Cu"], "cell": [[5.085512, 0.0, 0.0], [2.542756, 4.404183, 0.0], [-1.271378, 0.73403, 12.456909]], "positions": [[0.000197, -0.000114, -0.028466], [1.26716, 2.204527, -0.01374], [2.542127, -0.004095, -0.005465], [3.817366, 2.204684, -0.005465], [1.262006, 0.729561, 2.039999], [2.541941, 2.946473, 2.039999], [3.823534, 0.728603, 2.038256], [5.087002, 2.935262, 2.079388], [2.542409, 1.468261, 4.153555], [3.813718, 3.670392, 4.153781], [5.085107, 1.468246, 4.153402], [6.356527, 3.670411, 4.153402], [3.822832, 2.20683, 6.268839], [5.085757, 4.394281, 6.268839], [1.260695, 2.208259, 6.269172], [2.540208, 4.405654, 6.228616], [5.084465, 2.936726, 8.332115], [3.818948, 0.731251, 8.320959], [2.544064, 2.940991, 8.307115], [1.267815, 0.730463, 8.307115], [1.275383, 3.664744, 10.377804], [0.006687, 1.467296, 10.377804], [3.81229, 3.671217, 10.379022], [2.538931, 1.470269, 10.373048]]}}], "run_times": ["r²SCAN equation of state in the DFT code (1 atoms): 16 s on 16 vCPUs (Intel Xeon).", "vibrations with the learned potential PET-OMat (108 atoms): 66 s on 16 vCPUs (Intel Xeon).", "search for sites, and vibrations, with the learned potential PET-OMat (108 atoms): 82 s on 16 vCPUs (Intel Xeon).", "r²SCAN relaxation, 3 runs (24 to 108 atoms): 39 to 619 s each on 16 vCPUs (AMD EPYC).", "r²SCAN relaxation, 5 runs (24 atoms): 69 to 958 s each on 60 vCPUs (AMD EPYC).", "search for states of lower symmetry with the learned potential PET-OMat (24 atoms): 19 s on 16 vCPUs (Intel Xeon)."]}